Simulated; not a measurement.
{"formula": "SrCo2GaN", "space_group": "Cmcm", "property": "plasma frequency and Fermi velocity", "method": {"name": "r²SCAN", "program": "The DFT code and BoltzTraP2 26.3.1", "known_error": "In our tests on 28 metals, its plasma frequencies missed the measured ones by 13% in the median and were mostly too high, most of all in the magnets Fe and FeSn, at 1.7 and 2.6 times the measured."}, "notes": ["BoltzTraP2 interpolated the bands from 840 irreducible k-points. The sums over the Fermi surface are at 300 K, without spin–orbit coupling. The plasma frequency is Drude's, unscreened. All electrons are taken to have one mean free path λ, which isn't calculated. Correlations that make electrons heavier are left out.", "These are the figures of the magnetic order that is given, and can change much with that order.", "The remaining notes are on the crystal's structure and ground state.", "r²SCAN can give a metal moments that are too large, or that the real one lacks, and can choose the wrong order.", "r²SCAN puts the magnetic metals Cr, Fe and Co too low in energy beside many of their compounds, so this crystal's energy above the hull may be too high."], "values": {"plasma_frequency_eV": 2.57, "rms_fermi_velocity_1e5_m_per_s": 2.53, "resistivity_times_mean_free_path_1e-16_ohm_m2": 20.7, "lowest_plasma_frequency_eV": 2.22, "highest_plasma_frequency_eV": 2.76, "resistivity_times_mean_free_path_along_best_axis_1e-16_ohm_m2": 16.5, "resistivity_times_mean_free_path_along_worst_axis_1e-16_ohm_m2": 27.4}, "structure": {"cell": {"a": 4.008, "b": 10.888, "c": 6.845}, "sites": [["Sr", "4c", 0, 0.4487, 0.25], ["Co", "8f", 0, 0.1567, 0.0669], ["Ga", "4c", 0, 0.7294, 0.25], ["N", "4a", 0, 0, 0]], "relaxed_in": "r²SCAN", "starting_structure": "a calculated one from the Alexandria database"}, "ground_state": {"method": "r²SCAN", "program": "dft", "energy_above_hull_meV_per_atom": 105, "magnetic_order": "antiferromagnetic"}, "notes_on_the_results": {"notes": ["The plasma frequency is 2.76 eV along c, 2.71 along a and 2.22 along b, with a root mean square of 2.57. On their own k-mesh, these sums have 0.59 states per eV and atom at the Fermi level.", "The resistivity times λ is 16.5 × 10⁻¹⁶ Ω m² along c, 20.9 along a and 27.4 along b, with a harmonic mean of 20.7."]}, "run_times": {"this_property": ["r²SCAN single point with band energies, 8 runs (20 atoms, 288 k-points, spin-polarised): from 33 s (bands at 54 k-points) to 2.3 min (bands at 320 k-points) on 16 vCPUs (AMD EPYC), summing to 11 min.", "BoltzTraP2, band interpolation and Boltzmann transport, 4 runs (20 atoms, 20 bands): from 3 s (132 irreducible k-points) to 5 s (840 irreducible k-points) on 4 vCPUs (AMD EPYC), summing to 16 s.", "Together these used 2.9 vCPU-hours."]}}